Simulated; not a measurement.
{"formula": "ScTi3Cu2", "space_group": "P4mm", "property": "relaxed structure and formation energy", "method": {"name": "r²SCAN", "program": "dft", "known_error": "On alloys and other crystals with few anions or none in our tests, it missed measured formation enthalpies by 0.05 eV per atom and volumes by 1.5% on average. Its competing phases and elements may have used any of our builds. Put on one zero, their energies agreed within 0.13 meV per atom in nine of ten, but about one magnetic run in fifty ended in another state."}, "notes": ["A learned potential took the relaxation's first steps, and DFT finished it. No distortion of lower symmetry was looked for, except any that an order of spins or orbitals brings, so the crystal may be unstable against one.", "The hull is built from a list of measured and predicted phases of these elements, in the same method. Most of those were relaxed by a learned potential and then loosely by DFT, which in a few left the potential's cell as it was.", "In our tests the cohesive energies of 22 transition metals missed by 0.4 eV per atom on average, and a compound carries its elements' errors in proportion.", "The states at the Fermi level are averaged over about 0.1 eV.", "A label such as Ti1 counts that element's sites, in the structure's order.", "The formation energy is relative to hcp Sc (ferromagnetic in r²SCAN, unlike the real metal; the moments lower that metal by about 40 meV per Sc atom), ω-Ti (lower in r²SCAN than its usual form) and fcc Cu.", "Our list of phases has no other structure of this formula, so none was compared.", "r²SCAN can give a metal moments that are too large, or that the real one lacks, and can choose the wrong order."], "caution": "Some of these results are doubtful; see the notes after them.", "structure": {"cell": {"a": 2.982, "c": 10.94}, "sites": [["Sc", "1a", 0, 0, 0], ["Ti", "1a", 0, 0, 0.3201], ["Ti", "1b", 0.5, 0.5, 0.4868], ["Ti", "1b", 0.5, 0.5, 0.7914], ["Cu", "1a", 0, 0, 0.6375], ["Cu", "1b", 0.5, 0.5, 0.1752]], "relaxed_in": "r²SCAN", "before_relaxation": {"source": "a calculated one from the Open Quantum Materials Database", "space_group": "P4mm", "cell": {"a": 2.981, "c": 10.882}, "sites": [["Sc", "1a", 0, 0, 0], ["Ti", "1a", 0, 0, 0.3291], ["Ti", "1b", 0.5, 0.5, 0.494], ["Ti", "1b", 0.5, 0.5, 0.8045], ["Cu", "1a", 0, 0, 0.6486], ["Cu", "1b", 0.5, 0.5, 0.1796]]}}, "values": {"formation_energy_eV_per_atom": -0.071, "energy_above_hull_meV_per_atom": 77, "cohesive_energy_eV_per_atom": 4.38, "band_gap_eV": 0.0, "states_at_fermi_level_per_eV_per_atom": 0.77, "unenhanced_sommerfeld_coefficient_mJ_per_K2_per_mol_of_atoms": 1.82, "density_g_per_cm3": 5.39, "volume_Å3_per_atom": 16.21, "magnetic_order": "antiferromagnetic", "kind_of_order_is_decided_in_this_method": false, "net_moment_μB_per_formula_unit": 0.0, "dimensions_of_bonding": 3, "is_polar": true, "nearest_neighbours_Å": {"Ti–Cu": 2.64, "Sc–Cu": 2.85}, "neighbours": {"Sc": "4 Cu at 2.85 Å, 4 Sc at 2.98 Å and 5 Ti (4 at 3.11 and 1 at 3.50 Å)", "Ti1": "4 Cu at 2.64 Å, 8 Ti (4 at 2.79 and 4 at 2.98 Å) and 1 Sc at 3.50 Å [1 more Cu at 3.47 Å]", "Ti2": "4 Cu at 2.68 Å and 9 Ti (4 at 2.79, 4 at 2.98 and 1 at 3.33 Å)", "Ti3": "4 Cu at 2.70 Å, 5 Ti (4 at 2.98 and 1 at 3.33 Å) and 4 Sc at 3.11 Å", "Cu1": "8 Ti (4 at 2.68 and 4 at 2.70 Å) and 4 Cu at 2.98 Å [distorted cuboctahedron]", "Cu2": "4 Ti at 2.64 Å, 4 Sc at 2.85 Å and 4 Cu at 2.98 Å"}, "lowest_mixture_of_other_formulas": [{"formula": "Ti2Cu", "space_group": "I4/mmm", "share_of_atoms": 0.5, "formation_energy_eV_per_atom": -0.117, "structure_is_from": "the Materials Project"}, {"formula": "ScCu", "space_group": "Pm-3m", "share_of_atoms": 0.333, "formation_energy_eV_per_atom": -0.27, "structure_is_from": "the Materials Project"}, {"formula": "Ti", "share_of_atoms": 0.167}], "energy_above_that_mixture_meV_per_atom": 77}, "notes_on_the_results": {"notes": ["The magnetic order is undecided, since the lowest states are too close to rank with confidence."]}, "run_times": {"relaxation_and_ground_state": ["The learned potential PET-MAD, first guess at the structure, which DFT may not use (6 atoms): 9 s on 4 vCPUs (AMD EPYC).", "r²SCAN single point, 8 runs: from 10 s (6 atoms, 128 k-points, spin-polarised) to 35 s (12 atoms, 242 k-points, spin-polarised, light settings) on 4 vCPUs (AMD EPYC), summing to 2.9 min.", "r²SCAN single point, 6 runs (spin-polarised): from 17 s (12 atoms, 256 k-points, light settings) to 42 s (12 atoms, 576 k-points) on 16 vCPUs (AMD EPYC), summing to 2.9 min.", "r²SCAN relaxation, 2 runs (spin-polarised): 24 s (6 atoms, 392 k-points, 6 steps) and 45 s (12 atoms, 210 k-points, 5 steps) on 16 vCPUs (AMD EPYC).", "r²SCAN single point, 2 runs (12 atoms, 256 k-points, spin-polarised, light settings): 3.6 to 3.8 min each on 4 vCPUs (AMD EPYC).", "r²SCAN single point with band energies (12 atoms, 576 k-points, bands at 126 k-points, spin-polarised): 43 s on 16 vCPUs (AMD EPYC).", "Together these used 2.0 vCPU-hours."]}}